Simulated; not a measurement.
{"formula": "KZrSnF7", "space_group": "Pmna", "property": "large polarons", "method": {"name": "r²SCAN, by Fröhlich's model and Feynman's solution of it, from the band masses, the Born charges and the vibrations at Γ", "program": "dft", "known_error": "In our tests on six simple semiconductors and halides, the electrons' coupling lay within 20% of the value that follows from measurements in five (listed by Devreese, arXiv:cond-mat/0004497) and was half of it in CuCl (whose measured phonon we took from memory), and holes, edges of d or f bands and compounds of Pb, Bi or Po weren't tested."}, "notes": ["Spin–orbit coupling is left out. Where an edge is made of the levels of Sn, other than s levels, it can change that carrier's mass severalfold, and the other values change with the mass.", "Masses are in electron masses, at the polar phonons' energy from each band edge, and α is the Fröhlich coupling. The model leaves out short-range forces, which can trap a carrier whatever its α.", "Here k is in the reciprocal vectors of the cell that is given.", "The remaining notes are on the crystal's structure and ground state.", "The gap of a halide in r²SCAN is typically 25 to 35% too narrow, by our tests."], "caution": "Some of these results are doubtful; see the notes after them.", "values": {"electron_frohlich_coupling": null, "electron_polaron_binding_meV": null, "electron_polaron_mass_m_e": null, "hole_frohlich_coupling": 10.6, "hole_polaron_binding_meV": null, "hole_polaron_mass_m_e": null, "mean_longitudinal_polar_phonon_meV": 46}, "structure": {"cell": {"a": 8.356, "b": 5.949, "c": 12.428}, "sites": [["K", "4g", 0.25, 0.2875, 0.25], ["Zr", "4h", 0, 0.2493, 0.5851], ["Sn", "4h", 0, 0.2601, 0.9078], ["F", "4e", 0.3559, 0, 0], ["F", "4h", 0, -0.0019, 0.6933], ["F", "4h", 0, 0.3729, 0.4275], ["F", "4h", 0, 0.3828, 0.0836], ["F", "4h", 0, 0.403, 0.7413], ["F", "8i", 0.2343, 0.346, 0.6087]], "relaxed_in": "r²SCAN", "starting_structure": "a measured one from the Crystallography Open Database"}, "ground_state": {"method": "r²SCAN", "program": "dft", "energy_above_hull_meV_per_atom": 0, "magnetic_order": "none"}, "notes_on_the_results": {"notes": ["ε∞ is 2.62 and ε₀ is 12.1, and 1/ε∞ − 1/ε₀, as a mean over directions, is 0.296. The longitudinal polar modes that screen most lie between 19 and 69 meV. One mean stands for them only roughly.", "Electrons, at a point near k = (0.33, 0.5, 0): their bands are flat in some direction, so they have no mass, and the model doesn't apply.", "Holes, at Γ: the conductivity mass is 3.9, and α uses ⟨√m⟩² = 4.0. Summed over the polar modes, α is 10.65, and with a mean phonon of 46 meV the length √(ħ/2mω) is 4.6 Å. The polaron is bound by 680 meV, and its mass is 690. The polaron's binding and mass count as no value, since so strongly coupled a carrier may well trap itself and hop, which a large polaron's model doesn't describe."]}, "run_times": {"this_property": ["r²SCAN DFPT Γ-point phonons, permittivity and Born charges with their ground state (40 atoms, 16 k-points, further k-points of its own for the field's response): 19 min on 4 vCPUs (Intel Xeon Platinum 8259CL).", "r²SCAN single point with band energies, 2 runs (40 atoms, 16 k-points): 57 s (bands at 56 k-points) and 67 s (bands at 99 k-points) on 16 vCPUs (Intel Xeon).", "r²SCAN single point with band energies (40 atoms, 16 k-points, bands at 1 k-point): 34 s on 4 vCPUs (Intel Xeon).", "Together these used 1.9 vCPU-hours."]}}